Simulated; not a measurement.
{"formula": "WSe2", "space_group": "R3m", "property": "phonon spectrum", "method": {"name": "harmonic phonons by finite displacements in r²SCAN+rVV10", "program": "The DFT code for the forces and phonopy 4.13 for the interpolation, with our own scripts for the force constants and sums", "known_error": "In our tests of r²SCAN on insulators without moments, the highest optical frequency at Γ, without any longitudinal shift, was typically 1.3% from the measured one (91 crystals) and the entropy at 298 K 1.2% (62), with nine in ten within about 6 and 4%, but one soft polar mode was 30% too low."}, "notes": ["The force constants are from frozen waves at 8 distinct wavevectors, on a superlattice that is at least 13 Å across.", "The LO–TO splitting is from Born charges and ε∞ found by perturbation theory with r²SCAN.", "The sums over the modes are given whether or not the crystal survives to each temperature, and leave out anharmonicity and thermal expansion.", "An instability between the calculated wavevectors could be missed, as could a weak one to a uniform strain.", "The Debye temperature is that of a Debye spectrum with the same mean frequency, and can lie far from the usual one, which rests on the sound waves.", "The dispersion's lines are in the reciprocal axes of the conventional cell, and run from Γ up to the wave that doubles the primitive cell. A point with * is interpolated, which is least sure for the lowest branches, and can make a real mode imaginary. At ζ = 0 the longitudinal modes have their shift for that direction.", "Wavevectors q are in the reciprocal axes of the conventional cell.", "The values leave out spin–orbit coupling.", "The remaining notes are on the crystal's structure and ground state.", "The gap in r²SCAN+rVV10 is typically 20 to 30% too narrow, by our tests.", "With spin–orbit coupling a gap in r²SCAN+rVV10 is usually too narrow, so it needn't be nearer the real one than the gap without."], "structure": {"cell": {"a": 3.302, "c": 19.741}, "sites": [["W", "3a", 0, 0, 0], ["Se", "3a", 0, 0, 0.2491], ["Se", "3a", 0, 0, 0.4177]], "relaxed_in": "r²SCAN+rVV10", "starting_structure": "a calculated one from the Alexandria database"}, "values": {"has_imaginary_modes": false, "highest_frequency_cm-1": 310, "optical_frequencies_at_gamma_cm-1": [176, 176, 248, 248, 255, 308], "frequencies_at_zone_boundary_cm-1": {"q = (0, 0, 3/2)": [20, 20, 36, 174, 174, 248, 248, 251, 310], "q = (1/2, 0, 1/2)": [98, 122, 131, 195, 213, 233, 241, 259, 267], "q = (0, 1/2, 1)": [101, 126, 130, 193, 215, 232, 242, 259, 265]}, "dispersion_cm-1": {"(ζ, 0, 0)": {"ζ = 0": [0, 0, 0, 176, 176, 248, 249, 255, 308], "ζ = 3/8*": [94, 107, 132, 193, 216, 226, 242, 263, 268], "ζ = 3/4": [64, 76, 113, 186, 210, 226, 246, 265, 281], "ζ = 9/8*": [35, 46, 66, 178, 188, 237, 248, 260, 301], "ζ = 3/2": [101, 126, 130, 193, 215, 232, 242, 259, 265]}, "(ζ, ζ, 0)": {"ζ = 0": [0, 0, 0, 176, 176, 248, 249, 255, 308], "ζ = 1/6*": [80, 93, 117, 192, 211, 221, 247, 267, 273], "ζ = 1/4": [112, 117, 128, 206, 213, 220, 249, 256, 263], "ζ = 1/3*": [103, 129, 144, 206, 217, 219, 249, 253, 259], "ζ = 1/2": [101, 126, 130, 193, 215, 232, 242, 259, 265]}, "(0, 0, ζ)": {"ζ = 0": [0, 0, 0, 176, 176, 248, 248, 255, 309], "ζ = 3/8*": [8, 8, 14, 176, 176, 248, 248, 254, 309], "ζ = 3/4*": [14, 14, 25, 175, 175, 248, 248, 253, 310], "ζ = 9/8*": [19, 19, 33, 175, 175, 248, 248, 251, 310], "ζ = 3/2": [20, 20, 36, 174, 174, 248, 248, 251, 310]}}, "density_of_states": {"bin_width_cm-1": 20, "percent_of_modes": [0, 2, 2, 3, 6, 10, 10, 0, 1, 8, 13, 10, 17, 14, 2, 1]}, "mean_frequency_cm-1": 190, "mean_frequency_by_element_cm-1": {"W": 168, "Se": 201}, "debye_temperature_of_the_mean_frequency_K": 365, "widest_gap_cm-1": 30, "branch_groups": [{"branches": 3, "range_cm-1": [0, 144], "kinetic_energy_percent": {"W": 58, "Se": 42}}, {"branches": 6, "range_cm-1": [174, 310], "kinetic_energy_percent": {"Se": 79, "W": 21}}], "zero_point_energy_meV_per_atom": 35.3, "vibrational_free_energy_meV_per_atom": {"50 K": 35, "100 K": 32, "200 K": 16, "298 K": -11, "600 K": -135, "1000 K": -359}, "vibrational_entropy_J_per_K_mol_atoms": {"50 K": 2.7, "100 K": 9.2, "200 K": 21.6, "298 K": 30.5, "600 K": 47.2, "1000 K": 59.8}, "isochoric_heat_capacity_J_per_K_mol_atoms": {"50 K": 5.4, "100 K": 13.9, "200 K": 21.1, "298 K": 23.1, "600 K": 24.5, "1000 K": 24.8}, "isochoric_specific_heat_at_298_K_J_per_g_K": 0.203, "mean_on_site_force_constant_N_per_m": {"W": 374, "Se": 206}, "rms_displacement_along_one_axis_at_298_K_Å": {"W": 0.067, "Se": 0.075}, "rms_displacement_along_one_axis_at_0_K_Å": {"W": 0.028, "Se": 0.036}, "rms_displacement_by_axis_at_298_K_Å": {"W": {"c": 0.077, "perpendicular to c": 0.062}, "Se": {"c": 0.081, "perpendicular to c": 0.072}}}, "measured": ["Measured on WSe2 (P63/mmc): Debye temperature 235 K (polycrystal, calorimetric, relaxation calorimetry).", "Measured on WSe2 (P63/mmc): heat capacity 72.6 J/(mol K) (298.15 K).", "Measured on WSe2 (P63/mmc): heat capacity 72.6 J/(mol K), or 24.2 J/(K·mol of atoms) (298.15 K).", "Measured on WSe2 (P63/mmc): heat capacity 24.2 J/(K·mol of atoms) (298.15 K).", "Measured on WSe2 (P63/mmc): highest zone-centre phonon 310 cm⁻¹ (resonant Raman scattering).", "Measured on WSe2 (P63/mmc): standard entropy 30 J/(K·mol of atoms) (powder, 298.15 K, heat capacity extrapolated from 60 K to 0 K, uncertain, heat capacity integration).", "Measured on WSe2 (P63/mmc): standard entropy 103.2 J/(mol K) (298 K, from 1460-1600 K data, uncertainty 33, vapour pressure)."], "ground_state": {"method": "r²SCAN+rVV10", "program": "dft", "energy_above_hull_meV_per_atom": 0, "magnetic_order": "none"}, "notes_on_the_results": {"notes": ["The optical frequencies at Γ are without the shift of the longitudinal modes, which takes none above the highest.", "The zone's boundary is listed only where a wave doubles the cell. The softest mode there has 54% of its kinetic energy on W and 46% on Se, and moves the atoms mostly perpendicular to c."]}, "run_times": {"this_property": ["r²SCAN+rVV10 single point, 22 runs: from 9 s (3 atoms, 512 k-points) to 48 s (6 atoms, 256 k-points) on 4 vCPUs (AMD EPYC), summing to 13 min.", "r²SCAN+rVV10 single point, 22 runs (12 atoms, 128 k-points): 19 to 56 s each on 16 vCPUs, summing to 8.9 min.", "r²SCAN DFPT permittivity and Born charges with their ground state (3 atoms, 256 k-points, further k-points of its own for the field's response): 20 s on 4 vCPUs (AMD EPYC).", "phonopy, phonon spectrum and thermal properties from given force constants (3 atoms): 2 s on 4 vCPUs (Intel Xeon).", "phonopy, phonon density of states from given force constants (3 atoms): 1 s on 4 vCPUs (Intel Xeon).", "phonopy, phonon dispersion from given force constants (3 atoms): 1 s on 4 vCPUs (Intel Xeon).", "Together these used 3.3 vCPU-hours."]}}